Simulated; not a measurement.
{"formula": "BaSrCa2", "space_group": "P4mm", "property": "electric field gradients and quadrupole couplings", "method": {"name": "r²SCAN", "program": "dft", "known_error": "In our tests on 74 crystals, 83 quadrupole couplings of various elements lay typically 10% from the measured ones, and within 25% four times in five, though small ones can be far off."}, "notes": ["The gradients are for atoms at rest. Vzz is the tensor's principal value of largest size. A coupling is the size of eQVzz/h, for the isotope's tabulated quadrupole moment Q (Stone, IAEA, INDC(NDS)-0833, 2021). A site's number counts its element's sites in the structure's order."], "caution": "Some of these results are doubtful; see the notes after them.", "values": {"sites": {"Ba": {"Vzz_1e21_V_per_m2": -5.36, "asymmetry": 0.0, "Vzz_axis": "along c", "isotope": "137Ba", "quadrupole_coupling_size_MHz": 30.6, "highest_NQR_line_MHz": 15.3}, "Sr": {"Vzz_1e21_V_per_m2": -1.36, "asymmetry": 0.0, "isotope": "87Sr", "quadrupole_coupling_size_MHz": 10.0, "highest_NQR_line_MHz": 1.67}, "Ca1": {"Vzz_1e21_V_per_m2": 0.53, "asymmetry": 0.0, "isotope": "43Ca", "quadrupole_coupling_size_MHz": 0.52, "highest_NQR_line_MHz": 0.111}, "Ca2": {"Vzz_1e21_V_per_m2": -0.03}}}, "structure": {"cell": {"a": 4.186, "c": 11.868}, "sites": [["Ba", "1a", 0, 0, 0], ["Sr", "1b", 0.5, 0.5, 0.2865], ["Ca", "1a", 0, 0, 0.5268], ["Ca", "1b", 0.5, 0.5, 0.7402]], "relaxed_in": "r²SCAN", "starting_structure": "a calculated one from the Alexandria database"}, "ground_state": {"method": "r²SCAN", "program": "dft", "energy_above_hull_meV_per_atom": 39, "magnetic_order": "none", "kind_of_order_is_decided_in_this_method": false}, "notes_on_the_results": {"notes": ["At Sr, Ca1 and Ca2, a coarser mesh of k-points may change the gradient by up to a quarter, or by 0.04 × 10²¹ V/m² where it is small.", "At Ca2 the asymmetry comes out as 0.00, and 43Ca's coupling and highest NQR line as 0.029 and 0.006 MHz. Only Vzz is given as a value, and it shows only that the gradient is near zero, since in a metal so small a one may be mostly the k-mesh's noise.", "The remaining notes are on the crystal's structure and ground state.", "A rougher run with a net moment of 1 μB held in the primitive cell lay 6.0 meV per atom lower, so a state with moments probably lies lower."]}, "run_times": {"this_property": ["r²SCAN single point with electric field gradients (4 atoms, 5,054 k-points): 9 s on 16 vCPUs (AMD EPYC).", "r²SCAN single point with electric field gradients (4 atoms, 1,960 k-points): 28 s on 4 vCPUs (Intel Xeon).", "Together these used 4.3 vCPU-minutes."]}}